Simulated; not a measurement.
{"formula": "La3FeAlS7", "space_group": "P6_3", "property": "barrier to an ion's migration", "of": {"ion": "S", "charge": -2, "mechanism": "vacancy", "path": "the easiest"}, "method": {"name": "r²SCAN in a supercell, on paths from nudged elastic bands in the learned potential PET-OMat", "program": "The DFT code, with UPET 0.3.1 and ASE 3.30 for the paths", "known_error": "For doubly charged ions in magnets we have compared only two barriers with measurements, and r²SCAN+U was within the measured range for Co in CoO, and 0.4 eV above it for Ni in NiO, where half of that came from a saddle that ended in a higher electronic state."}, "notes": ["The barrier is the least energy, above the lowest form of one isolated vacancy, at which the hops that were found join into an endless path. The energy to make the vacancy, its binding to other defects, and zero-point motion are left out.", "The supercell has 96 atoms and repeats every 11.9 Å, with the crystal's lattice held. The vacancy is made by removing S²⁻, against a uniform background charge, so no polaron goes with it.", "The potential's own figures come from structures that the learned potential PET-OMat relaxed and DFT didn't. The potential was trained on PBE, and has no notion of charge.", "PET-OMat takes no spins as input, and learned mostly from parallel ones.", "An element's sites are numbered in the order in which the structure lists them.", "The search follows a limited number of forms and hops, and can miss a lower path.", "Fixed settings of the search for hops, unless a run says otherwise: BFGS relaxes the defect's forms to 0.015 eV/Å or for 150 steps, whichever comes first. Each hop is first relaxed halfway along, in up to 5 of the roomiest ways past the atoms in between. Only hops that may bear on a barrier, and a few more, get a band, by one of those ways. Another way gets one only if its middle lies below that band's top, so a lower way can be missed. A band starts with 5 to 9 images between its ends, and has springs of 1 eV/Å² and the improved tangent. FIRE moves it to 0.3 eV/Å or for 25 steps, and then, with its top image climbing and looser limits for the others, to 0.04 eV/Å or for 80 steps. A band that passes a resting place is split there. A top image that hasn't settled is then moved on its own, by BFGS. A hop is given up if its ends relax to other places, if over 0.12 eV/Å is left on its top image, or if an atom jumps over 2.2 Å between images. In a larger cell BFGS relaxes each form and saddle to 0.01 eV/Å or for 110 steps, with a saddle kept from moving along its unstable mode, or along its band if none is found. It counts as lost there if its fastest atom's distance to one of its 4 nearest neighbours changes by over 0.3 Å. Any band still running 120 minutes into the search is stopped, and so is any relaxation at 180 minutes.", "Fixed settings of the denser bands in PET-OMat: up to 12 hops that still have no saddle, and may decide the easiest path or the barrier that was asked for, get such bands from two starts, and keep the lower. Those have 7 to 35 images between their ends, whatever number the run has set, and springs of 5 eV/Å². FIRE moves them whole for up to 250 steps, and only then do their top images climb, by BFGS. They are given up 220 minutes into the search, and in this potential the search's other two limits on time are 180 minutes longer than usual.", "Fixed settings of DFT's correction of a hop: it takes up to 10 quasi-Newton steps, which start from the potential's force constants and move no atom over 0.2 Å. They end once the next is predicted to change the energy by under 0.02 eV, or 0.06 after the last that is allowed, and that change is added. A saddle whose first forces reach 0.15 eV/Å (rms) is also tested by a step off it, if any step is left.", "The remaining notes are on the crystal's structure and ground state.", "r²SCAN can choose the wrong magnetic order, or give one to a crystal that really has none."], "caution": "Some of these results are doubtful; see the notes after them.", "structure": {"cell": {"a": 10.193, "c": 6.088}, "sites": [["La", "6c", 0.1406, 0.3738, 0], ["Fe", "2a", 0, 0, 0.2927], ["Al", "2b", "1/3", "2/3", 0.4209], ["S", "2b", "1/3", "2/3", 0.7849], ["S", "6c", 0.0871, 0.2284, 0.5481], ["S", "6c", 0.1014, 0.5815, 0.2764]], "relaxed_in": "r²SCAN", "starting_structure": "a calculated one from the Materials Project"}, "values": {"barrier_eV": 1.08, "path_crosses_the_crystal": "along c", "hops_calculated_in_DFT": [{"between": "S3 and S2", "length_Å": 3.6, "saddle_above_the_lowest_form_eV": 1.01}, {"between": "S2 and S2", "length_Å": 3.52, "direction": "in the ab plane", "saddle_above_the_lowest_form_eV": 1.03}, {"between": "S2 and S2", "length_Å": 3.66, "saddle_above_the_lowest_form_eV": 1.08}, {"between": "S3 and S3", "length_Å": 3.59, "direction": "in the ab plane", "saddle_above_the_lowest_form_eV": 1.18}, {"between": "S3 and S2", "length_Å": 3.9, "saddle_above_the_lowest_form_eV": 1.25}, {"between": "S2 and S2", "length_Å": 3.66, "saddle_above_the_lowest_form_eV": 1.5}], "energy_above_the_lowest_form_eV": {"S3": 0.0, "S2": 0.34}, "neighbours_of_the_moving_ion": {"at_the_limiting_saddle": "1 Fe at 2.24 Å and 2 La at 2.71 to 2.77 Å", "nearest_other_atom_there": "S at 3.28 Å", "nearest_Fe_there_had_they_not_moved": "2.13 Å", "nearest_Fe_when_it_is_on_its_lattice_site": "2 at 2.52 to 2.56 Å"}, "by_the_learned_potential_alone": {"barrier_without_size_correction_eV": 0.82, "energies_along_the_limiting_hop_without_size_correction_eV": [0.14, 0.26, 0.34, 0.55, 0.74, 0.82, 0.64, 0.43, 0.16], "limiting_hop_bows_by_Å": 0.2}}, "ground_state": {"method": "r²SCAN", "program": "dft", "energy_above_hull_meV_per_atom": 0, "magnetic_order": "antiferromagnetic", "kind_of_order_is_decided_in_this_method": false}, "notes_on_the_results": {"notes": ["In PET-OMat the perfect supercell is slightly unstable: relaxed from small random shifts, its atoms end up to 0.21 Å from their sites, and its energy falls by 1.3 meV per atom, or 0.12 eV in all. The hops are those of the distorted supercell, with one of each kind standing for the rest, though sites that should be alike differ by 0.03 eV.", "As the potential relaxes it in this supercell, without DFT, the vacancy is lowest at S3 (1 atom of Al has moved 1.2 Å). It is 0.13 eV higher at S2 and 1.36 eV higher at S1.", "The potential, which knows no charge, moves atoms of another element by over 0.7 Å, so DFT also started the charged vacancy without that move. From both starts DFT left those atoms in the same places, to within 0.6 Å, though these needn't be where the potential put them.", "The barrier isn't corrected for the strain between the defect and its periodic copies, which is often worth 0.1 eV. The potential's correction, from a cell of 288 atoms (20.4 Å), wasn't applied, since the potential misses r²SCAN's energy for a form or saddle here by over 0.2 eV. With the larger cell's energies, the potential's own barrier would go from 0.82 to 0.73 eV. No elastic band was run there, and its forms and saddles were only relaxed again, so one of them may have turned into another. By a sum over point charges, the charge's interaction with its copies makes the barrier too high by about 0.5 eV divided by the static permittivity, which wasn't calculated.", "The supercell's net moment is 0.0 μB with the vacancy at rest, and 0.0 at the saddle. Each was started from one pattern of spins, and other states of the spins or orbitals, which weren't searched, could shift the barrier.", "On the potential's vacancy and saddle, r²SCAN found forces of 0.38 eV/Å (rms). Relaxing them in r²SCAN moved atoms by up to 0.64 Å. That took 6 steps for the vacancy and 7 steps for the saddle.", "Of 15 candidate hops, the potential has a finished band for 8. With no correction for the cell's size, it has the limiting hop's top at 0.82 eV. The lowest hops that this calculation left to the potential are one from S3 to S3, of 3.59 Å, with its top at 1.49 eV; one from S3 to S1, of 3.85 Å, at 2.22 eV. Those with no finished band include one from S3 to S2, of 3.62 Å, whose roughly relaxed middle lies at 1.40 eV.", "Joining hops into one network in all three directions takes 1.18 eV, by a calculation that rests partly on structures which only the potential relaxed.", "In the supercell the potential has 0.82 eV for the saddle that limits its own easiest path, and on the same structures, with no atom moved, a second potential, MACE-MPA-0, has 0.83 eV.", "The remaining notes are on the crystal's structure and ground state.", "The magnetic order is undecided, since the states that were compared may fill their orbitals differently.", "A distortion to a lower symmetry strains the crystal by up to 0.6% and shifts atoms by up to 0.04 Å, which is averaged out in the structure that is given.", "Without a U, the gap in r²SCAN of a compound with moments on an open d shell can be several times too narrow."]}, "run_times": {"this_property": ["The learned potential PET-OMat, relaxations and nudged elastic bands for a vacancy's hops, then single points of the smaller cell in MACE-MPA-0 (95 atoms, at least 8 paths, minima and saddles relaxed again with 287 atoms): 22 min on 16 vCPUs (AMD EPYC).", "The learned potential PET-OMat, finite-difference Hessian to precondition DFT's steps, 9 runs (95 atoms): 54 to 75 s each on 4 vCPUs, summing to 10 min.", "r²SCAN single point, 75 runs (95 atoms, 3 k-points, spin-polarised, charged cell): 43 s to 8.3 min each on 16 vCPUs, summing to 2.9 h.", "Together these used 52 vCPU-hours."]}}